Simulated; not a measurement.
{"formula": "KPbTiCl6", "space_group": "Cc", "property": "magnetic ordering temperature, exchange couplings and magnons", "method": {"name": "r²SCAN+U+rVV10 (U = 1.4 eV on Ti) fit to collinear orders' energies, with a classical Monte Carlo", "program": "The DFT code and UppASD 6.0.2", "known_error": "On oxides and fluorides with a U it was mostly too low, and came within a quarter of the measured ordering temperature for 7 of 9 in our first test but only 1 of 11 in a second, where it gave 0.1 to 2 times the measured one, and it was far too high for a ferromagnetic iodide."}, "notes": ["These values belong to the calculated collinear order, which may well not be the real one, and another order would have others.", "The couplings are from the energies of collinear orders, with the relaxed crystal held. 14 runs were made, in cells of up to 36 atoms. The k-meshes have 12 to 24 points.", "The model leaves out anisotropy, which can hold a collinear order against a small gain.", "The Curie–Weiss temperature is much rougher than an ordering temperature, and can have the wrong sign where couplings compete.", "A coupling's neighbours are the number of such pairs that an atom of its first site has, on average.", "With the same couplings, quantum spins S would have mean-field and Curie–Weiss temperatures (S + 1)/S times as large as these classical ones.", "With a U the couplings and magnons may still be too strong. Classical spins order too low, which can hide that in the temperature.", "The values leave out spin–orbit coupling.", "The remaining notes are on the crystal's structure and ground state.", "In our tests on five chlorides and bromides, the gap in r²SCAN with a U was up to 1.5 eV too narrow.", "r²SCAN+U+rVV10 can choose the wrong magnetic order, or give one to a crystal that really has none.", "A U can give moments to a compound with one d electron that really has none, as it does the metal SrVO₃, and VO₂, whose ions really pair.", "With a U, an order of the d orbitals can distort a crystal far more than it really does."], "caution": "Some of these results are doubtful; see the notes after them.", "values": {"curie_temperature_K": null, "mean_field_temperature_K": null, "curie_weiss_temperature_K": 0.41, "model_keeps_the_order": false, "magnon_bandwidth_meV": null, "mean_spins_with_what_they_induce_μB": {"Ti": 1.0}, "chief_couplings": [{"pair": "Ti–Ti", "distance_Å": 6.84, "neighbours": 2, "J_meV": 0.05}, {"pair": "Ti–Ti", "distance_Å": 6.87, "neighbours": 2, "J_meV": 0.03}, {"pair": "Ti–Ti", "distance_Å": 6.87, "neighbours": 2, "J_meV": 0.02}, {"pair": "Ti–Ti", "distance_Å": 6.89, "neighbours": 2, "J_meV": 0.01}, {"pair": "Ti–Ti", "distance_Å": 6.95, "neighbours": 2, "J_meV": 0.02}, {"pair": "Ti–Ti", "distance_Å": 6.97, "neighbours": 2, "J_meV": -0.08}]}, "structure": {"cell": {"a": 6.97, "b": 11.838, "c": 11.243, "beta": 90.61}, "sites": [["K", "4a", 0, 0, 0], ["Pb", "4a", 0.0047, 0.3274, 0.2003], ["Ti", "4a", 0.4986, 0.1647, 0.1534], ["Cl", "4a", 0.0762, 0.1724, 0.767], ["Cl", "4a", 0.2099, 0.1179, 0.2644], ["Cl", "4a", 0.2129, 0.4624, 0.7638], ["Cl", "4a", 0.2696, 0.2808, 0.5253], ["Cl", "4a", 0.2795, 0.2779, 0.0274], ["Cl", "4a", 0.4401, 0.0041, 0.0246]], "relaxed_in": "r²SCAN+U+rVV10 (U = 1.4 eV on Ti)", "starting_structure": "a calculated one from the Alexandria database"}, "ground_state": {"method": "r²SCAN+U+rVV10", "program": "dft", "energy_above_hull_meV_per_atom": 14, "magnetic_order": "ferromagnetic", "kind_of_order_is_decided_in_this_method": false}, "notes_on_the_results": {"notes": ["They are fitted to E = −Σ J e·e over pairs of unit vectors, so a positive J favours parallel spins. There are 6 couplings, out to 7.0 Å, which take in those of longer bonds. The fit misses the energies by 0.00 meV per spin, where those energies span 0.29 meV per spin. One of the orders lies 0.08 meV per spin below the calculated order.", "All of one atom's couplings add up to: Ti +0.10 meV.", "Cooled in UppASD, the model ends in a spiral with a period of about 17 Å, 0.09 meV per spin below this order. That gain is 64.0% of the cooled state's energy. In that state the Ti–Ti pairs at 6.87 Å that are parallel in this order have a mean cosine of +0.26, and the Ti–Ti pairs at 6.97 Å that are parallel in this order have a mean cosine of −0.86.", "In a classical Monte Carlo (UppASD) the cooled state orders at 0.61 K, against 1.1 K in mean field. Since that state isn't the collinear order that was calculated, neither of its temperatures is given as a value.", "The remaining notes are on the crystal's structure and ground state.", "The crystal's relaxation moved far from the starting structure.", "The crystal's relaxation began in space group P-31c with 18 atoms in the primitive cell, and didn't keep that symmetry.", "The magnetic order is undecided, since the lowest states are too close to rank with confidence.", "The gap depends on the order: in r²SCAN+U+rVV10 and on the same k-points, another state, with opposed spins and no net moment, has a gap that is 0.07 eV wider."]}, "run_times": {"this_property": ["r²SCAN+U+rVV10 single point, 14 runs (spin-polarised): from 19 s (18 atoms, 24 k-points) to 2.4 min (36 atoms, 12 k-points) on 16 vCPUs, summing to 14 min.", "UppASD, classical Heisenberg Monte Carlo temperature scan with the model's ground state (2 spins and 12 couplings per cell, supercells of some thousands of spins): 53 s on 16 vCPUs (AMD EPYC).", "Together these used 3.9 vCPU-hours."]}}